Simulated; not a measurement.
{"formula": "Pd5Al2", "space_group": "Ibam", "property": "electric field gradients and quadrupole couplings", "method": {"name": "r²SCAN", "program": "our DFT code", "known_error": "In our tests on 74 crystals, 83 quadrupole couplings of various elements lay typically 10% from the measured ones, and within 25% four times in five, though small ones can be far off."}, "notes": ["The gradients are for atoms at rest. Vzz is the tensor's principal value of largest size. A coupling is the size of eQVzz/h, for the isotope's tabulated quadrupole moment Q (Stone, IAEA, INDC(NDS)-0833, 2021). A site's number counts its element's sites in the structure's order."], "caution": "Some of these results are doubtful; see the notes after them.", "structure": {"cell": {"a": 6.183, "b": 12.155, "c": 5.488}, "sites": [["Pd", "4a", 0, 0, 0.25], ["Pd", "8g", 0, 0.2304, 0.25], ["Pd", "8j", 0.1597, 0.4136, 0], ["Al", "8j", 0.2314, 0.6239, 0]], "relaxed_in": "r²SCAN", "starting_structure": "a calculated one from the Alexandria database"}, "values": {"sites": {"Pd1": {"Vzz_1e21_V_per_m2": -3.61, "asymmetry": 0.72, "isotope": "105Pd", "quadrupole_coupling_size_MHz": 57.6, "highest_NQR_line_MHz": 16.0}, "Pd2": {"Vzz_1e21_V_per_m2": 5.81, "asymmetry": 0.65, "isotope": "105Pd", "quadrupole_coupling_size_MHz": 92.7, "highest_NQR_line_MHz": 26.0}, "Pd3": {"Vzz_1e21_V_per_m2": -3.52, "asymmetry": 0.48, "isotope": "105Pd", "quadrupole_coupling_size_MHz": 56.2, "highest_NQR_line_MHz": 16.2}, "Al": {"Vzz_1e21_V_per_m2": -1.13, "asymmetry": 0.7, "Vzz_axis": "along a", "isotope": "27Al", "quadrupole_coupling_size_MHz": 4.01, "highest_NQR_line_MHz": 1.11}}}, "ground_state": {"method": "r²SCAN", "program": "our DFT code", "energy_above_hull_meV_per_atom": 36, "magnetic_order": "none"}, "notes_on_the_results": {"notes": ["By Löwdin's projections, Al's p orbital along the axis of Vzz holds 0.73 electrons, and the two across it 0.69 each on average. These counts move charge from anions to cations, so they compare only between sites with like neighbours, and to about 0.03 electron. In our tests an imbalance of under 0.2 electron followed the gradient poorly.", "The gradient at Pd1, Pd2 and Pd3 is what is left of large parts that cancel. In our repeats of gradients over 0.3 × 10²¹ V/m² that passed our other checks, our DFT code's and VASP's sizes differed by over a quarter at 3 of 36 sites of Pd and 12 of 55 of Pt.", "At Pd1, Pd2 and Pd3, a coarser mesh of k-points may change the gradient by up to a quarter, or by 0.04 × 10²¹ V/m² where it is small.", "The remaining notes are on the crystal's structure and ground state.", "The crystal lies 36 meV per atom above another structure of this formula, one built by analogy with a form of Pd₅Ga₂, in space group Pnma."]}, "run_times": {"this_property": ["Our DFT code, r²SCAN single point with electric field gradients, 2 runs (14 atoms): 10 s (432 k-points) and 11 s (1,024 k-points) on 16 vCPUs.", "Our DFT code, r²SCAN single point (14 atoms, 432 k-points): 15 s on 16 vCPUs (AMD EPYC).", "Together these used 9.6 vCPU-minutes."]}}